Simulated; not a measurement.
{"formula": "Pb3BiV3O12", "space_group": "Cc", "property": "relaxed structure and ground state", "method": {"name": "rVV10", "program": "VASP 6.6.1", "in_general": "The crystal is relaxed with density functional theory in VASP, a plane-wave PAW code, using rVV10, a nonlocal van der Waals functional, with spin. DFT starts from a learned potential's guess (PET-MAD or PET-OMat) where that lies near the starting structure, and from the starting structure too where the guess goes far. A few collinear magnetic orders are tried wherever a moment survives, and the relaxation keeps the starting symmetry unless such an order lowers it. All this is at 0 K, for perfectly ordered crystals, without zero-point energy, spin–orbit coupling or a Hubbard U. VASP gives the energies, forces and stresses, and our own optimiser moves the atoms and the cell, with the stress corrected for the finite cutoff.", "caveats": ["Spin–orbit coupling, which is left out, may narrow this gap. In our tests on 266 insulators with bismuth, pooled over methods from PBE and r²SCAN to hybrids and G₀W₀, it took 0.45 eV off the gap in the median, and up to 1.7.", "The real crystal is cubic, with Pb and Bi mixed on one site. This is an ordered model of it."]}, "values": {"volume_Å3_per_atom": 16.84, "density_g_per_cm3": 6.1, "formation_energy_eV_per_atom": -2.098, "band_gap_eV": 2.52, "least_direct_gap_eV": 2.64, "magnetic_order": "none"}, "structure": {"cell": {"a": 10.862, "b": 15.354, "c": 9.404, "beta": 125.29}, "sites": [["Pb", "4a", 0, -0.0016, 0], ["Pb", "4a", 0.0783, 0.4259, 0.3518], ["Pb", "4a", 0.1012, 0.2509, 0.6971], ["Bi", "4a", 0.3335, 0.1671, 0.3504], ["V", "4a", 0.2517, 0.3719, 0.1043], ["V", "4a", 0.3124, 0.063, 0.9744], ["V", "4a", 0.4423, 0.3106, 0.7211], ["O", "4a", 0.0543, 0.1186, 0.1959], ["O", "4a", 0.0679, 0.3453, 0.9267], ["O", "4a", 0.1455, 0.0801, 0.7757], ["O", "4a", 0.2516, 0.3312, 0.5793], ["O", "4a", 0.2578, 0.4052, 0.2827], ["O", "4a", 0.2813, 0.076, 0.1365], ["O", "4a", 0.3116, 0.4571, 0.0399], ["O", "4a", 0.3626, 0.2789, 0.1623], ["O", "4a", 0.3826, 0.0424, 0.4953], ["O", "4a", 0.4434, 0.1348, 0.9973], ["O", "4a", 0.4735, 0.2055, 0.6775], ["O", "4a", 0.4912, 0.3233, 0.9301]], "relaxed_in": "rVV10", "starting_structure": "a calculated one from the Materials Project", "before_relaxation": {"space_group": "Cc", "cell": {"a": 11.003, "b": 15.57, "c": 9.503, "beta": 125.3}, "sites": [["Pb", "4a", 0, 0.0002, 0], ["Pb", "4a", 0.0864, 0.4191, 0.3472], ["Pb", "4a", 0.0964, 0.2487, 0.6815], ["Bi", "4a", 0.3428, 0.1626, 0.3451], ["V", "4a", 0.2538, 0.3735, 0.096], ["V", "4a", 0.3171, 0.0626, 0.9686], ["V", "4a", 0.4443, 0.3114, 0.7163], ["O", "4a", 0.055, 0.116, 0.1949], ["O", "4a", 0.0702, 0.3467, 0.9161], ["O", "4a", 0.1553, 0.0787, 0.7672], ["O", "4a", 0.2532, 0.3279, 0.5711], ["O", "4a", 0.2575, 0.405, 0.2728], ["O", "4a", 0.2792, 0.0784, 0.1244], ["O", "4a", 0.314, 0.4598, 0.0364], ["O", "4a", 0.3662, 0.2824, 0.1552], ["O", "4a", 0.3874, 0.0427, 0.491], ["O", "4a", 0.4486, 0.1339, 0.9962], ["O", "4a", 0.4806, 0.208, 0.675], ["O", "4a", 0.4862, 0.3248, 0.9222]]}}, "notes_on_the_results": {"notes": ["Relaxed Pb₃BiV₃O₁₂: space group Cc, 38 atoms in the primitive cell, 16.84 Å³ per atom, 6.10 g/cm³", "Neighbours: Pb1, Pb2 and Pb3 have 6 O at 2.36 to 2.81 Å. Bi has 6 O (3 at 2.22 to 2.24 and 3 at 2.59 to 2.61 Å). V1, V2 and V3 have 4 O at 1.71 to 1.76 Å [VO₄ tetrahedron, angles 107 to 114°]. O1, O8 and O11 have 1 V at 1.74 to 1.75 Å, 1 Pb at 2.43 to 2.46 Å and 1 Bi at 2.59 to 2.61 Å. O2, O6 and O9 have 1 V at 1.75 to 1.76 Å, 1 Bi at 2.22 to 2.24 Å (V–O–Bi 141 to 142°) and 1 Pb at 2.79 to 2.81 Å. O3, O5 and O10 have 1 V at 1.71 to 1.72 Å and 2 Pb at 2.41 to 2.69 Å. O4, O7 and O12 have 1 V at 1.72 to 1.73 Å and 2 Pb (1 at 2.36 to 2.37 and 1 at 2.74 to 2.76 Å). The shortest Pb–V distance is 3.67 Å and Bi–V 3.69 Å.", "Formation energy: −2.098 eV per atom, from fcc Pb (space group Fm-3m), rhombohedral Bi (space group R-3m), bcc V (space group Im-3m) and O₂ molecules.", "Magnetism: no moments survive from a start with parallel spins.", "Band gap (rVV10): 2.52 eV, indirect, from the zone-boundary point k = (1, 0, −0.5) to a point near k = (0.09, 0, 0.36). The least direct gap is 2.64 eV, at a point near k = (0.01, 1, −0.41). Spin–orbit coupling, which is left out, may narrow this gap. In our tests on 266 insulators with bismuth, pooled over methods from PBE and r²SCAN to hybrids and G₀W₀, it took 0.45 eV off the gap in the median, and up to 1.7. Here k is in the reciprocal axes of the conventional cell."]}, "run_times": {"this_calculation": ["The learned potential PET-OMat, first guess at the structure, which DFT may not use (38 atoms): 11 s on 4 vCPUs (AMD EPYC).", "VASP, rVV10 single point, 2 runs (38 atoms): 4.8 min (8 k-points, spin-polarised, light settings) and 12 min (36 k-points) on 32 vCPUs (AMD EPYC).", "The learned potential PET-OMat, finite-difference Hessian to precondition DFT's relaxation (38 atoms): 20 s on 4 vCPUs (AMD EPYC).", "VASP, rVV10 relaxation (38 atoms, 8 k-points, 6 steps): 13 min on 32 vCPUs (Intel Xeon).", "VASP, rVV10 single point with band energies (38 atoms, 3×3×3 k-mesh, bands at 108 k-points): 46 min on 32 vCPUs (Intel Xeon).", "Together these used 40 vCPU-hours."]}}